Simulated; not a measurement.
{"formula": "Rb2CoNp3O12", "space_group": "P1", "property": "electric field gradients and quadrupole couplings", "method": {"name": "r²SCAN+U (U = 2.3 eV on Co and 1 eV on Np)", "program": "dft", "known_error": "In our tests on 74 crystals, none a known magnet or with a U, 83 quadrupole couplings lay typically 10% from the measured ones, but small ones can be far off, and in four salts with nearly degenerate d orbitals Fe's Mössbauer splittings were mostly 1.6 to 3 times too large."}, "notes": ["The gradients are for atoms at rest. Vzz is the tensor's principal value of largest size. A coupling is the size of eQVzz/h, for the isotope's tabulated quadrupole moment Q (Stone, IAEA, INDC(NDS)-0833, 2021). A site's number counts its element's sites in the structure's order.", "Spin–orbit coupling is left out, which can move the gradients at and beside Np. In our tests it moved some heavy elements' by next to nothing, and Bi's in Bi₂Se₃ by over half.", "The gradients are those of the magnetic state, whose order, uneven filling of the orbitals or slight distortion can give a site a gradient or an asymmetry that the structure's symmetry forbids. Where it makes a site's atoms differ, the largest is given. An NQR line leaves out the hyperfine field of that order, which would split it.", "The remaining notes are on the crystal's structure and ground state.", "The crystal's structure is within 0.1 Å of space group P-1.", "The ground state's moments on neptunium are the spins alone, without the orbital moments that spin–orbit coupling brings. The real moments on neptunium, and their order, may be quite different, or they may vanish.", "In our tests on oxides, the gap in r²SCAN with a U missed measured ones by 0.5 eV on average, and was about as often too wide as too narrow.", "With spin–orbit coupling a gap in r²SCAN+U is usually too narrow, so it needn't be nearer the real one than the gap without.", "r²SCAN+U can choose the wrong magnetic order, or give one to a crystal that really has none.", "With a U, an order of the d orbitals can distort a crystal far more than it really does."], "caution": "Some of these results are doubtful; see the notes after them.", "structure": {"cell": {"a": 7.332, "b": 7.422, "c": 7.448, "alpha": 64.2, "beta": 64.32, "gamma": 63.87}, "sites": [["Rb", "1a", 0, 0, 0], ["Rb", "1a", 0.1557, 0.2954, 0.3341], ["Co", "1a", 0.5774, 0.65, 0.664], ["Np", "1a", 0.0774, 0.6505, 0.6638], ["Np", "1a", 0.577, 0.1505, 0.6635], ["Np", "1a", 0.5775, 0.6504, 0.1636], ["O", "1a", 0.2346, 0.7021, 0.36], ["O", "1a", 0.2555, 0.3207, 0.7208], ["O", "1a", 0.2925, 0.7144, 0.7123], ["O", "1a", 0.5009, 0.9495, 0.0065], ["O", "1a", 0.511, 0.5927, 0.9834], ["O", "1a", 0.5222, 0.9697, 0.594], ["O", "1a", 0.6313, 0.3332, 0.7314], ["O", "1a", 0.6437, 0.7083, 0.3439], ["O", "1a", 0.6538, 0.3514, 0.3207], ["O", "1a", 0.8619, 0.5877, 0.6149], ["O", "1a", 0.8981, 0.9799, 0.6065], ["O", "1a", 0.9203, 0.5991, 0.9675]], "relaxed_in": "r²SCAN+U (U = 2.3 eV on Co and 1 eV on Np)", "starting_structure": "a calculated one from the Alexandria database"}, "values": {"sites": {"Rb1": {"Vzz_1e21_V_per_m2": -0.37, "asymmetry": 0.99, "isotope": "87Rb", "quadrupole_coupling_size_MHz": 1.2, "highest_NQR_line_MHz": 0.691}, "Rb2": {"Vzz_1e21_V_per_m2": -0.43, "asymmetry": 0.73, "isotope": "87Rb", "quadrupole_coupling_size_MHz": 1.4, "highest_NQR_line_MHz": 0.76}, "Co": {"Vzz_1e21_V_per_m2": 4.95, "asymmetry": 0.26, "Vzz_axis": "towards a neighbouring O", "isotope": "59Co", "quadrupole_coupling_size_MHz": 50.3, "highest_NQR_line_MHz": 10.7}, "Np1": {"Vzz_1e21_V_per_m2": null}, "Np2": {"Vzz_1e21_V_per_m2": null}, "Np3": {"Vzz_1e21_V_per_m2": null}, "O1": {"Vzz_1e21_V_per_m2": 3.72, "asymmetry": 0.32, "isotope": "17O", "quadrupole_coupling_size_MHz": 2.3, "highest_NQR_line_MHz": 0.677}, "O2": {"Vzz_1e21_V_per_m2": 3.09, "asymmetry": 0.86, "isotope": "17O", "quadrupole_coupling_size_MHz": 1.92, "highest_NQR_line_MHz": 0.519}, "O3": {"Vzz_1e21_V_per_m2": 4.64, "asymmetry": 0.34, "isotope": "17O", "quadrupole_coupling_size_MHz": 2.87, "highest_NQR_line_MHz": 0.842}, "O4": {"Vzz_1e21_V_per_m2": 4.47, "asymmetry": 0.77, "isotope": "17O", "quadrupole_coupling_size_MHz": 2.76, "highest_NQR_line_MHz": 0.759}, "O5": {"Vzz_1e21_V_per_m2": 5.62, "asymmetry": 0.5, "isotope": "17O", "quadrupole_coupling_size_MHz": 3.48, "highest_NQR_line_MHz": 0.999}, "O6": {"Vzz_1e21_V_per_m2": 4.94, "asymmetry": 0.56, "isotope": "17O", "quadrupole_coupling_size_MHz": 3.06, "highest_NQR_line_MHz": 0.871}, "O7": {"Vzz_1e21_V_per_m2": 5.41, "asymmetry": 0.48, "isotope": "17O", "quadrupole_coupling_size_MHz": 3.35, "highest_NQR_line_MHz": 0.965}, "O8": {"Vzz_1e21_V_per_m2": 5.61, "asymmetry": 0.49, "isotope": "17O", "quadrupole_coupling_size_MHz": 3.47, "highest_NQR_line_MHz": 0.998}, "O9": {"Vzz_1e21_V_per_m2": 4.47, "asymmetry": 0.78, "isotope": "17O", "quadrupole_coupling_size_MHz": 2.77, "highest_NQR_line_MHz": 0.759}, "O10": {"Vzz_1e21_V_per_m2": 4.69, "asymmetry": 0.34, "isotope": "17O", "quadrupole_coupling_size_MHz": 2.9, "highest_NQR_line_MHz": 0.853}, "O11": {"Vzz_1e21_V_per_m2": 3.24, "asymmetry": 0.8, "isotope": "17O", "quadrupole_coupling_size_MHz": 2.01, "highest_NQR_line_MHz": 0.548}, "O12": {"Vzz_1e21_V_per_m2": 3.72, "asymmetry": 0.31, "isotope": "17O", "quadrupole_coupling_size_MHz": 2.3, "highest_NQR_line_MHz": 0.678}}}, "ground_state": {"method": "r²SCAN+U", "program": "dft", "energy_above_hull_meV_per_atom": 73, "magnetic_order": "antiferromagnetic", "kind_of_order_is_decided_in_this_method": false}, "notes_on_the_results": {"notes": ["In 10²¹ V/m², Vzz comes out as +14.3 (asymmetry 0.44) at Np1, +48.9 (asymmetry 0.80) at Np2 and +58.2 (asymmetry 0.70) at Np3. That isn't given as a value, since the f shell may be partly filled, and this calculation can't be relied on for which of its orbitals are filled.", "By Löwdin's projections, Co's d orbitals hold 6.87 electrons, and dxy + dx²−y² − (dxz + dyz)/2 − dz² is +0.59, with z along the axis of Vzz. These counts move charge from anions to cations, so they compare only between sites with like neighbours, and to about 0.03 electron. A positive imbalance makes Vzz more positive, but uneven p orbitals, which aren't counted, often outweigh it.", "Where the asymmetry is near 1, Vzz's sign and axis say little.", "The remaining notes are on the crystal's structure and ground state.", "The crystal's relaxation began in space group R-3m with 18 atoms in the primitive cell, and didn't keep that symmetry.", "Against the structure on which the magnetic orders were first compared, the lowest one's relaxation shifts atoms by up to 0.29 Å.", "The electrons with a U may settle in several states, and this is the lowest that a search found in this cell.", "The ground state's band edges weren't searched for again with spin–orbit coupling, so its gap with that may be too wide."]}, "run_times": {"this_property": ["r²SCAN+U single point with electric field gradients (36 atoms, 75 k-points, spin-polarised): 7.3 min on 16 vCPUs (Intel Xeon).", "r²SCAN+U single point (36 atoms, 75 k-points, spin-polarised): 8.4 min on 16 vCPUs (Intel Xeon).", "Together these used 4.2 vCPU-hours."]}}